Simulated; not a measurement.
{"formula": "GeTe", "space_group": "R3m", "property": "point defect", "of": {"defect": "V on Ge's site"}, "method": {"name": "r²SCAN+rVV10 supercell at one k-point, searched from several starting structures in PBEsol, corrected for its size, and set against HSE06's band edges, with the energies of the states that are stable or nearly so from a larger supercell of 100 atoms", "program": "VASP 6.6.1, with our DFT code for the band edges and the permittivity, and pydefect 0.10.1 for the correction", "known_error": "Twenty-nine levels of Ti to Cu, nearly all in tetrahedral semiconductors, were 0.2 eV from measured ones on average, but both in gaps of over 3.5 eV were 0.8 too high; formation energies were 0.5 eV off for Schottky and Frenkel pairs, nearly all in halides, and a like calculation of neutral oxygen vacancies was 0.8 eV off; those tests had no larger supercell. This method failed a later check on impurities in Ge, which was that check's only host with a gap under 1 eV. It missed 7 of 21 measured levels, and we allowed at most a fifth. With each missed one put at a band edge, it was off by 24% of the gap on average, and a guess of mid-gap by 23%. That leaves out 9 more, which it hadn't settled or hadn't been run for. This method failed a later check on 3d metals on a host atom's site, though it would have passed without the cases in Ge. It missed 8 of 35 measured levels, and we allowed at most a fifth. With each missed one put at a band edge, it was off by 19% of the gap on average, and a guess of mid-gap by 23%. That leaves out 10 more, which it hadn't been run for. Of the 19 in hosts other than Ge it missed 1, and was off by 10%, against that guess's 24%."}, "notes": ["Charges from +3 to −3 were calculated, in a supercell of 50 atoms whose images lie 10.8 Å apart. There, at one mean-value k-point, away from Γ, VASP relaxed 45 defect structures with PBEsol, and then, with r²SCAN+rVV10, the best at each charge that the defect held. A relaxation stops, often at its first step in the second functional, once it is predicted to gain under 4 meV more in the first or 8 meV in the second, and that gain is counted. One that runs out of steps may have up to 50 meV left. The size correction (after Kumagai and Oba) uses a static permittivity of 39 to 104 by axis.", "Where V has a partly filled d or f shell, its levels are less sure, since r²SCAN misplaces such a shell.", "The remaining notes are on the crystal's structure and ground state.", "A real form can lie above another if it is made at high pressure or temperature. DFT can also misrank two forms, as r²SCAN puts rutile above anatase, and hcp Co above bcc.", "Without spin–orbit coupling, a narrow gap in r²SCAN+rVV10 of a compound of Sb, Te, Hg or Tl can be too wide as well as too narrow."], "caution": "Some of these results are doubtful; see the notes after them.", "structure": {"cell": {"a": 4.172, "c": 10.81}, "sites": [["Ge", "3a", 0, 0, 0], ["Te", "3a", 0, 0, 0.4677]], "relaxed_in": "r²SCAN+rVV10", "starting_structure": "a calculated one from the Materials Project"}, "values": {"host_band_gap_eV": 0.73, "stable_charges": [0], "transition_levels": [], "formation_energy_with_fermi_level_at_valence_band_top_eV": {"+2": 1.7, "+1": 1.04, "0": 0.77, "-3": 3.69}, "formation_energy_with_fermi_level_in_mid_gap_eV": 0.77, "growth_for_these_energies": {"favours_the_defect": "most", "chemical_potentials_from_elements_at_0_K_eV": {"V": -1.46, "Ge": 0.0}, "in_equilibrium_with": ["elemental Ge", "solid VTe₂ (structure by analogy)"]}, "unpaired_electrons": {"0": 3}}, "ground_state": {"method": "r²SCAN+rVV10", "program": "our DFT code", "energy_above_hull_meV_per_atom": 24, "magnetic_order": "none"}, "notes_on_the_results": {"notes": ["Aligned by the mean electrostatic potential, HSE06's valence-band top lies 0.09 eV below r²SCAN+rVV10's, and its conduction-band bottom 0.12 eV above r²SCAN+rVV10's, whose gap is 0.52 eV with the supercell's settings. These values leave out spin–orbit coupling, which narrows the ground state's gap by 0.08 eV. Unless it is said below, a deep level stays put while those edges move, so its depth changes by that edge's shift.", "With r²SCAN+rVV10, VASP also relaxed the states that are stable or nearly so in a larger supercell, of 100 atoms whose images lie 14.0 Å apart, and corrected them likewise. That changed their energies by −0.19 eV at +1 and −0.18 eV at 0. The results include those changes, while the structures and any other state's energy are the first cell's. Counting from the valence-band top, the first cell alone gave no level in the gap. A still larger cell might move the formation energy by up to as much again, either way.", "The defect is neutral at every Fermi level, with no level in the gap. No positive state was found to be stable in the gap (though the crossing (+1/0) lies only 0.27 eV inside the valence band). No negative state was found to be stable in the gap (though the crossing (0/−3) lies only 0.24 eV inside the conduction band).", "At a charge of 0, with three unpaired electrons and 90% of the atoms' spin on one V, it has 6 Te at 2.85 to 3.01 Å, where Ge had 6 Te at 2.81 to 3.23 Å.", "With the Fermi level at the valence-band top, the formation energy is 2.53 eV at a charge of +3. By these runs that charge is never stable, and in a larger cell the defect may not keep it.", "At a charge of +2, +1 and −3, where it isn't stable, the last carriers may be the band's own, which only so small a cell holds near the defect. Only the nearest neighbours are listed, so longer bonds may be left out.", "The functionals r²SCAN+rVV10 and HSE06 agree that this defect stays neutral, with no donor or acceptor level. These results aren't independent: the hybrid starts from r²SCAN+rVV10's structures and spins and tries no other charge, and r²SCAN+rVV10 takes HSE06's band edges. The defect wasn't calculated in DD-RSH-CAM.", "Across a series of dopants on Ge's site in this crystal, r²SCAN+rVV10 and HSE06 agree on the trend of the levels that both give as values. Among 13 dopants, 33 pairs of those levels have the same charges and lie at least 5% of the gap apart in some functional, and both put 33 of these pairs in the same order. That leaves out any level that one of them doesn't settle, on which they may agree less. On whether a dopant can turn positive, negative, both or neither anywhere in the gap, they agree for 17 of the 21 whose stable charges both give. DD-RSH-CAM has too few of those levels to be compared.", "The remaining notes are on the crystal's structure and ground state.", "The crystal lies 24 meV per atom above another structure of this formula, one from Alexandria in space group R-3m, whose strongest bonds, judged by their lengths, form layers."]}, "run_times": {"this_property": ["Our DFT code, r²SCAN single point, 2 runs (2 atoms): 4 s (9×9×9 k-mesh) and 7 s (196 k-points) on 4 vCPUs (Intel Xeon).", "Our DFT code, r²SCAN single point with band energies, 4 runs (2 atoms): from 4 s (432 k-points, bands at 45 k-points) to 12 s (432 k-points, bands at 249 k-points) on 4 vCPUs, summing to 24 s.", "Our DFT code, HSE06 single point with band energies (2 atoms, 7×7×7 k-mesh, bands at 8 k-points): 24 s on 16 vCPUs (AMD EPYC).", "Our DFT code, r²SCAN DFPT Γ-point phonons, permittivity and Born charges with their ground state (2 atoms, 9×9×9 k-mesh, 18×18×18 k-mesh for the density and further k-points of its own for the field's response): 2.0 min on 4 vCPUs (AMD EPYC).", "pydefect, finite-size charge corrections, 48 runs: 2 to 3 s each on 4 vCPUs, summing to 1.7 min.", "Its runs, timed or not, include those on the perfect crystal, and any on an element, but not those behind its hull of competing phases."]}}